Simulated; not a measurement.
{"formula": "AgZnRhF6", "space_group": "P-31c", "property": "infrared spectrum", "method": {"name": "r²SCAN, from the harmonic vibrations at Γ and the Born charges", "program": "dft", "known_error": "In our tests of r²SCAN on 200 measured infrared and Raman lines of 41 crystals, half of the frequencies were within 1.6% and nine in ten within 7%, soft ones worst, but no intensity was compared with a measurement."}, "notes": ["By symmetry, the optical modes are 3A1g + 8Eg, seen in Raman spectra alone; 5A2u + 9Eu, seen in infrared spectra alone; and 4A1u + 5A2g, seen in neither.", "Only a few kinds of bond are examined in naming a mode's motion, so it may also stretch others.", "The lines are at their harmonic, transverse frequencies. Stability away from Γ wasn't calculated. Intensities are areas, averaged over directions and for a mole of the formula as it's written. A relative one has the largest as 100, and is null where symmetry forbids the line. Brackets give the direction of the field that is absorbed. Only the main shares of the kinetic energy are given.", "The remaining notes are on the crystal's structure and ground state.", "r²SCAN puts Cu's and Ag's filled d levels too high, so such a compound's gap is typically 1 to 2 eV too narrow, and can close."], "structure": {"cell": {"a": 5.325, "c": 10.291}, "sites": [["Ag", "2b", 0, 0, 0], ["Zn", "2c", "1/3", "2/3", 0.25], ["Rh", "2d", "2/3", "1/3", 0.25], ["F", "12i", 0.0075, 0.363, 0.6463]], "relaxed_in": "r²SCAN", "starting_structure": "a calculated one from the Alexandria database"}, "values": {"infrared_active_lines": 14, "strongest_line_cm-1": 488, "its_intensity_km_per_mol": 717, "total_intensity_km_per_mol": 1784, "highest_polar_longitudinal_frequency_cm-1": 551, "lines": [{"frequency_cm-1": 47, "symmetry": "Eg", "relative_intensity": null, "raman_active": true, "kinetic_energy": "F 41%, Rh 37%, Zn 23%"}, {"frequency_cm-1": 67, "symmetry": "A2g", "relative_intensity": null, "raman_active": false, "kinetic_energy": "F 49%, Rh 36%, Zn 15%"}, {"frequency_cm-1": 76, "symmetry": "Eu (⊥ c)", "relative_intensity": 0, "raman_active": false, "kinetic_energy": "Ag 97%"}, {"frequency_cm-1": 82, "symmetry": "A2u (∥ c)", "relative_intensity": 5, "raman_active": false, "kinetic_energy": "F 41%, Ag 41%"}, {"frequency_cm-1": 94, "symmetry": "Eu (⊥ c)", "relative_intensity": 7, "raman_active": false, "kinetic_energy": "Ag 70%"}, {"frequency_cm-1": 112, "symmetry": "A1u", "relative_intensity": null, "raman_active": false, "kinetic_energy": "Ag 99%"}, {"frequency_cm-1": 128, "symmetry": "A2g", "relative_intensity": null, "raman_active": false, "kinetic_energy": "Zn 68%, F 22%"}, {"frequency_cm-1": 137, "symmetry": "A2u (∥ c)", "relative_intensity": 0, "raman_active": false, "kinetic_energy": "Zn 65%, Ag 22%"}, {"frequency_cm-1": 140, "symmetry": "Eu (⊥ c)", "relative_intensity": 1, "raman_active": false, "kinetic_energy": "F 92%"}, {"frequency_cm-1": 143, "symmetry": "Eg", "relative_intensity": null, "raman_active": true, "kinetic_energy": "F 95%"}, {"frequency_cm-1": 188, "symmetry": "Eu (⊥ c)", "relative_intensity": 14, "raman_active": false, "kinetic_energy": "F 65%, Zn 32%"}, {"frequency_cm-1": 190, "symmetry": "Eg", "relative_intensity": null, "raman_active": true, "kinetic_energy": "F 59%, Zn 39%"}, {"frequency_cm-1": 198, "symmetry": "A2u (∥ c)", "relative_intensity": 2, "raman_active": false, "kinetic_energy": "F 67%, Rh 23%"}, {"frequency_cm-1": 199, "symmetry": "A2g", "relative_intensity": null, "raman_active": false, "kinetic_energy": "F 72%, Rh 27%"}, {"frequency_cm-1": 208, "symmetry": "A1u", "relative_intensity": null, "raman_active": false, "kinetic_energy": "F 100%"}, {"frequency_cm-1": 212, "symmetry": "A1g", "relative_intensity": null, "raman_active": true, "kinetic_energy": "F 100%"}, {"frequency_cm-1": 234, "symmetry": "Eu (⊥ c)", "relative_intensity": 9, "raman_active": false, "kinetic_energy": "F 49%, Zn 26%, Rh 24%"}, {"frequency_cm-1": 236, "symmetry": "Eg", "relative_intensity": null, "raman_active": true, "kinetic_energy": "F 58%, Rh 22%, Zn 20%"}, {"frequency_cm-1": 263, "symmetry": "Eg", "relative_intensity": null, "raman_active": true, "kinetic_energy": "F 100%", "motion": "stretches Zn–F"}, {"frequency_cm-1": 272, "symmetry": "Eu (⊥ c)", "relative_intensity": 0, "raman_active": false, "kinetic_energy": "F 99%", "motion": "stretches Zn–F"}, {"frequency_cm-1": 313, "symmetry": "A2u (∥ c)", "relative_intensity": 4, "raman_active": false, "kinetic_energy": "F 87%", "motion": "stretches Zn–F"}, {"frequency_cm-1": 317, "symmetry": "A2g", "relative_intensity": null, "raman_active": false, "kinetic_energy": "F 86%", "motion": "stretches Zn–F"}, {"frequency_cm-1": 366, "symmetry": "Eg", "relative_intensity": null, "raman_active": true, "kinetic_energy": "F 82%", "motion": "stretches Zn–F"}, {"frequency_cm-1": 372, "symmetry": "Eu (⊥ c)", "relative_intensity": 60, "raman_active": false, "kinetic_energy": "F 82%", "motion": "stretches Zn–F"}, {"frequency_cm-1": 408, "symmetry": "A1g", "relative_intensity": null, "raman_active": true, "kinetic_energy": "F 100%", "motion": "stretches Zn–F"}, {"frequency_cm-1": 408, "symmetry": "A1u", "relative_intensity": null, "raman_active": false, "kinetic_energy": "F 99%", "motion": "stretches Zn–F"}, {"frequency_cm-1": 471, "symmetry": "Eg", "relative_intensity": null, "raman_active": true, "kinetic_energy": "F 100%", "motion": "stretches Rh–F"}, {"frequency_cm-1": 477, "symmetry": "Eu (⊥ c)", "relative_intensity": 2, "raman_active": false, "kinetic_energy": "F 99%", "motion": "stretches Rh–F"}, {"frequency_cm-1": 482, "symmetry": "Eg", "relative_intensity": null, "raman_active": true, "kinetic_energy": "F 66%, Rh 33%", "motion": "stretches Rh–F"}, {"frequency_cm-1": 488, "symmetry": "Eu (⊥ c)", "relative_intensity": 100, "raman_active": false, "kinetic_energy": "F 69%, Rh 30%", "motion": "stretches Rh–F"}, {"frequency_cm-1": 502, "symmetry": "A1g", "relative_intensity": null, "raman_active": true, "kinetic_energy": "F 100%", "motion": "stretches Rh–F"}, {"frequency_cm-1": 503, "symmetry": "A1u", "relative_intensity": null, "raman_active": false, "kinetic_energy": "F 100%", "motion": "stretches Rh–F"}, {"frequency_cm-1": 506, "symmetry": "A2u (∥ c)", "relative_intensity": 44, "raman_active": false, "kinetic_energy": "F 69%, Rh 30%", "motion": "stretches Rh–F"}, {"frequency_cm-1": 551, "symmetry": "A2g", "relative_intensity": null, "raman_active": false, "kinetic_energy": "F 71%, Rh 26%", "motion": "stretches Rh–F"}]}, "ground_state": {"method": "r²SCAN", "program": "dft", "energy_above_hull_meV_per_atom": 19, "magnetic_order": "none"}, "notes_on_the_results": {"notes": ["The Born charges, as means over directions and each element's atoms, are 1.41 for Ag, 2.26 for Zn, 2.62 for Rh and −1.05 for F. A line's dipole needn't follow from the mean Born charges, since their principal values run from 1.51 to 2.63 for Zn, from 2.02 to 2.92 for Rh and from −1.76 to −0.44 for F."]}, "run_times": {"this_property": ["r²SCAN DFPT Γ-point phonons, permittivity and Born charges with their ground state (18 atoms, 75 k-points, further k-points of its own for the field's response): 43 s on 16 vCPUs (AMD EPYC)."]}}